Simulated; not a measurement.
{"formula": "Zr2N2Se", "space_group": "P6_3/mmc", "property": "point defect", "of": {"defect": "S on N's site"}, "method": {"name": "HSE06 supercell at one k-point, with the atoms held where r²SCAN left them after a search in PBEsol, and corrected for its size", "program": "VASP 6.6.1, with our DFT code for the band gap and the permittivities, and pydefect 0.10.1 for the correction"}, "notes": ["Charges from +1 to −1 were calculated, in a supercell of 70 atoms whose images lie 9.7 Å apart. There, at one mean-value k-point, away from Γ, VASP relaxed ten defect structures with PBEsol, and then, with r²SCAN, the best at each charge that the defect held. A relaxation stops, often at its first step in the second functional, once it is predicted to gain under 4 meV more in the first or 8 meV in the second, and that gain is counted. One that runs out of steps may have up to 50 meV left. The size correction (after Kumagai and Oba) uses a static permittivity of 21 to 28 by axis.", "Only the nearest neighbours are listed, so longer bonds may be left out.", "A shallow level's depth isn't the hybrid's own, since the model takes its mass and permittivity from the study in r²SCAN."], "caution": "Some of these results are doubtful; see the notes after them.", "values": {"host_band_gap_eV": 1.16, "stable_charges": [1, 0], "transition_levels": [{"charges": "+1/0", "above_valence_band_eV": 1.14, "below_conduction_band_eV": 0.01, "kind": "shallow donor"}]}, "structure": {"cell": {"a": 3.653, "c": 13.259}, "sites": [["Zr", "4f", "1/3", "2/3", 0.0982], ["N", "4f", "1/3", "2/3", 0.5658], ["Se", "2b", 0, 0, 0.25]], "relaxed_in": "r²SCAN", "starting_structure": "a calculated one from the Materials Project"}, "ground_state": {"method": "r²SCAN", "program": "our DFT code", "energy_above_hull_meV_per_atom": 0, "magnetic_order": "none"}, "notes_on_the_results": {"notes": ["VASP then ran HSE06 on two of the defect's structures and on the perfect cell, with the atoms held. Those are the states that were stable in r²SCAN or might become so, and the hybrid hasn't tested any other charge. The valence-band top is the perfect cell's highest level, moved by r²SCAN's step from its k-point to the true top, and the gap of 1.2 eV is HSE06's by our DFT code.", "As the Fermi level rises through the gap, the defect's charge goes from +1 to 0. (+1/0) is shallow: no deeper state of its electron was found, and a hydrogen-like model with a calculated band mass of 0.42 free-electron masses binds it by roughly 0.011 eV. No negative state was found to be stable in the gap.", "Counting from the valence-band top, the study from r²SCAN's energies, in the same gap, has (+1/0) shallow, about 0.011 eV from the conduction-band bottom by a hydrogen-like model.", "At a charge of +1, it has 4 Zr at 2.41 to 2.50 Å and 3 N at 2.84 Å, where N had 4 Zr at 2.16 Å and 3 N at 2.74 Å.", "At a charge of −1 the extra electrons spread widely from each of the search's usual starting structures that settled in PBEsol, whose conduction band lies too low. So four distorted starting structures were relaxed again at a k-point where that band lies 0.92 eV higher. None gave a settled structure with those electrons localised in the gap. A DX centre isn't ruled out.", "The remaining notes are on the crystal's structure and ground state.", "Learned potentials relaxed some other structures of this formula and put them higher, and DFT didn't calculate them, so one may still be lower.", "At its size, the gap in r²SCAN is typically 20 to 40% too narrow, by our tests, and can be under half the real one."], "on_the_method": {"known_error": "Twenty donors' levels were 0.13 eV from measured ones on average, but the eight deeper than 0.1 eV were 0.3 off and the worst 1.2."}}, "run_times": {"this_property": ["Our DFT code, r²SCAN single point (10 atoms, 98 k-points): 6 s on 4 vCPUs (Intel Xeon Platinum 8488C).", "Our DFT code, HSE06 single point with band energies (10 atoms, 128 k-points, bands at 1 k-point): 42 s on 16 vCPUs (Intel Xeon).", "Our DFT code, r²SCAN single point with band energies (10 atoms, 192 k-points, bands at 4 k-points): 6 s on 4 vCPUs (Intel Xeon).", "Our DFT code, r²SCAN DFPT Γ-point phonons, permittivity and Born charges with their ground state (10 atoms, 128 k-points, further k-points of its own for the field's response): 19 s on 16 vCPUs (AMD EPYC).", "pydefect, finite-size charge corrections, 12 runs: 2 to 4 s each on 4 vCPUs (AMD EPYC), summing to 31 s.", "Its runs, timed or not, include those on the perfect crystal, and the semilocal search for the defect's structures."]}}